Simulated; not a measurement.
{"material": "amorphous Hf₅₈Al₁₇Sc₁₅Mg₁₀ oxide", "family": "amorphous high-κ oxides", "design": {"base": "Hf", "second": "Mg", "second_percent": 10, "third": "Al", "third_percent": 17, "fourth": "Sc", "fourth_percent": 15, "nitrogen": 0}, "nominal_atomic_percent": {"Al": 6.2, "Hf": 21.17, "Mg": 3.65, "O": 63.5, "Sc": 5.47}, "method": "The learned potential PET-MAD-S 1.6 cooled 6 melts of about 102 atoms (starting temperature 4200 to 4400 K) at 93 to 97 K/ps, with its pressure corrected to DFT's, to 45% of their starting temperature, and then to 300 K in a few ps. r²SCAN+rVV10 then relaxed each glass's atoms and volume at 0 K. Springs kept the hot anions from pairing. So fast a quench leaves more disorder than a real glass has, and the composition may really crystallise or unmix. VASP then calculated the cells in r²SCAN+rVV10 at one k-point, without spin. A cell counts as relaxed if no force is over 0.15 eV/Å. A learned potential proposes how the ions follow a strain or a field, and directions in which it slides are pinned. That can leave one cell's modulus a fifth too high. The moduli are Voigt's averages, an upper bound. Neighbours are counted within 1.32 times the cation's usual distance to its three nearest anions, and their means are over the cations. The mean bond length averages each kind of bond's median. The formation energy is from the elements' crystals and molecules, whose runs had their own cutoff and k-meshes, with no correction. The electrons' responses are plain r²SCAN's. The spectrum is of independent electrons on a finer mesh, with the empty bands raised by HSE06's shift. Tauc's line is fitted where α is 30,000 to 200,000 per cm, and no gap is given where it ends well below the cells' lowest transitions. The index is at 633 nm, from ε∞ in a finite field, with that spectrum's dispersion.", "check_against_measurements": {"summary": "Against measurements on dense films and bulk glasses of oxides and oxynitrides, this method's mean error, and its root-mean-square error in a change, were: density 1% low and 5% (45 cases); Young's modulus 18% low and 21% (29 cases); index 1% high and 3% (34 cases); dielectric constant κ 3% low and 37% (76 cases); Tauc gap 13% low and 23% (31 cases, and 1 with no value). Over amorphous materials of all sorts, they were 1% high and 2% for 50 bond lengths, and 1% high and 13% for 53 coordination numbers. No formation energy or thermal conductivity was compared.", "properties": {"density": {"bar": "met", "least_change_taken_as_resolved": "12%"}, "Young's modulus": {"bar": "missed, with an error in a change of 21% (23% among films), against a bar of 11% and 64% for predicting no change", "least_change_taken_as_resolved": "26%"}, "refractive index": {"bar": "missed, with an error in a change of 4.1% among films, against a bar of 3.5% and 19% for predicting no change", "least_change_taken_as_resolved": "7%"}, "dielectric constant κ": {"bar": "missed, with an error in a change of 37% (45% among films), against a bar of 15% and 90% for predicting no change", "least_change_taken_as_resolved": "57%"}, "Tauc gap": {"bar": "missed, with an error in a change of 23%, against a bar of 9% and 39% for predicting no change", "least_change_taken_as_resolved": "26%"}, "mean bond length": {"bar": "missed, with an error in a change of 2.7% among films, against a bar of 2% and 22% for predicting no change", "least_change_taken_as_resolved": "4%"}, "mean coordination number": {"bar": "missed, with an error in a change of 13% (15% among films), against a bar of 10% and 69% for predicting no change", "least_change_taken_as_resolved": "17%"}}}, "density_g_per_cm3": {"mean": 7.352, "standard_error": 0.073, "cells": 6}, "youngs_modulus_gpa": {"mean": 142.906, "standard_error": 9.139, "cells": 5}, "refractive_index": {"mean": 2.0, "standard_error": 0.013, "cells": 4}, "static_dielectric_constant": {"mean": 17.26, "standard_error": 1.709, "cells": 4}, "tauc_gap_ev": {"mean": 5.653, "standard_error": 0.101, "cells": 4}, "mean_coordination": {"mean": 5.816, "standard_error": 0.073, "cells": 6}, "mean_bond_length_angstrom": {"mean": 2.059, "standard_error": 0.006, "cells": 6}, "formation_energy_ev_per_atom": {"mean": -3.595, "standard_error": 0.006, "cells": 6}, "reuss_lower_bound_on_youngs_modulus_gpa": 134.117, "neighbours": {"Al": {"O": {"number": 4.553, "median_distance_angstrom": 1.805}}, "Hf": {"O": {"number": 6.295, "median_distance_angstrom": 2.103}}, "Mg": {"O": {"number": 5.045, "median_distance_angstrom": 2.045}}, "O": {"Al": {"number": 0.446, "median_distance_angstrom": 1.805}, "Hf": {"number": 2.093, "median_distance_angstrom": 2.103}, "Mg": {"number": 0.286, "median_distance_angstrom": 2.045}, "Sc": {"number": 0.518, "median_distance_angstrom": 2.111}}, "Sc": {"O": {"number": 5.912, "median_distance_angstrom": 2.111}}}, "spectrum": {"note": "Near and below the gap it includes the defect states that so fast a quench leaves.", "photon_energy_ev": [4.7, 5.2, 5.7, 6.2, 6.7, 7.2, 7.7, 8.2, 8.7], "epsilon_2": [0.0, 0.0, 0.044, 0.437, 1.5, 3.024, 4.111, 4.846, 5.113]}, "notes_on_the_results": {"remarks": ["Cell 1 gave no elastic constants. They came out unstable, which this method's noise can cause.", "HSE06's highest filled and lowest empty levels at Γ, which may be a defect's, lie 5.33, 5.70, 5.67, 5.57 eV apart in the cells. It puts the six levels on each side of the gap 1.15 eV further apart, on average, than r²SCAN does.", "Tauc's line is fitted to the cells' mean r²SCAN spectrum of independent electrons, raised by that much, where α is 30,000 to 200,000 cm⁻¹. α first reaches 10,000 cm⁻¹ at 5.80 eV and 100,000 cm⁻¹ at 6.45 eV.", "The cells' own indices are 2.018, 2.018, 1.962, 1.999, and those cells' mean density is 7.312 g/cm³."]}, "run_times": ["melt and quench on the learned potential PET-MAD-S 1.6 (with VASP's single points, to correct its pressure), 6 runs (99 to 104 atoms): 6,159 to 8,494 s each on 4 vCPUs (AMD EPYC).", "r²SCAN+rVV10 relaxation in VASP, 6 runs (99 to 104 atoms): 319 to 864 s each on 16 vCPUs (AMD EPYC, Intel Xeon).", "r²SCAN response to a field in VASP, 4 runs (99 to 104 atoms): 1,810 to 2,814 s each on 16 vCPUs (AMD EPYC).", "r²SCAN+rVV10 force constants in VASP, 4 runs (99 to 104 atoms): 780 to 972 s each on 16 vCPUs (AMD EPYC).", "r²SCAN+rVV10 elastic constants in VASP, with no result: 1,276 s on 16 vCPUs (Intel Xeon).", "HSE06 levels in VASP, 4 runs (99 to 104 atoms): 281 to 339 s each on 16 vCPUs (AMD EPYC, Intel Xeon).", "r²SCAN optical spectrum in VASP, 4 runs (99 to 104 atoms): 673 to 1,054 s each on 16 vCPUs (AMD EPYC, Intel Xeon).", "r²SCAN+rVV10 elastic constants in VASP, 5 runs (99 to 104 atoms): 1,429 to 4,394 s each on 16 vCPUs (AMD EPYC, Intel Xeon)."]}